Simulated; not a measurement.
{"formula": "NbSe3", "space_group": "P2_1/m", "property": "relaxed structure and ground state", "method": {"name": "MS2", "program": "VASP 6.6.1", "in_general": "The crystal is relaxed with density functional theory in VASP, a plane-wave PAW code, using MS2, a meta-GGA functional, with spin. DFT starts from a learned potential's guess (PET-MAD or PET-OMat) where that lies near the starting structure, and from the starting structure too where the guess goes far. A few collinear magnetic orders are tried wherever a moment survives, and the relaxation keeps the starting symmetry unless such an order lowers it. All this is at 0 K, for perfectly ordered crystals, without zero-point energy, spin–orbit coupling, a Hubbard U or long-range dispersion forces. VASP gives the energies, forces and stresses, and our own optimiser moves the atoms and the cell, with the stress corrected for the finite cutoff. In our tests, runs on one structure settled in states up to 0.17 eV per atom apart, and volumes were up to 8% too small."}, "values": {"volume_Å3_per_atom": 22.27, "density_g_per_cm3": 6.15, "formation_energy_eV_per_atom": -0.733, "band_gap_eV": 0.0, "magnetic_order": "none"}, "structure": {"cell": {"a": 10.352, "b": 3.483, "c": 15.798, "beta": 110.25}, "sites": [["Nb", "2e", 0.0371, 0.25, 0.385], ["Nb", "2e", 0.3369, 0.25, 0.0362], ["Nb", "2e", 0.3793, 0.25, 0.7115], ["Se", "2e", 0.1207, 0.25, 0.5696], ["Se", "2e", 0.4168, 0.25, 0.2192], ["Se", "2e", 0.4596, 0.25, 0.9068], ["Se", "2e", 0.5906, 0.25, 0.4052], ["Se", "2e", 0.7566, 0.25, 0.5766], ["Se", "2e", 0.7847, 0.25, 0.2505], ["Se", "2e", 0.8272, 0.25, 0.078], ["Se", "2e", 0.8291, 0.25, 0.9273], ["Se", "2e", 0.9351, 0.25, 0.7325]], "relaxed_in": "MS2", "starting_structure": "a measured one from the Crystallography Open Database", "before_relaxation": {"space_group": "P2_1/m", "cell": {"a": 10.009, "b": 3.48, "c": 15.497, "beta": 108.04}, "sites": [["Nb", "2e", 0.0347, 0.25, 0.3815], ["Nb", "2e", 0.3329, 0.25, 0.0387], ["Nb", "2e", 0.3897, 0.25, 0.7059], ["Se", "2e", 0.1244, 0.25, 0.5665], ["Se", "2e", 0.4029, 0.25, 0.2241], ["Se", "2e", 0.4613, 0.25, 0.9054], ["Se", "2e", 0.5775, 0.25, 0.4131], ["Se", "2e", 0.7533, 0.25, 0.5877], ["Se", "2e", 0.7785, 0.25, 0.2512], ["Se", "2e", 0.8312, 0.25, 0.0755], ["Se", "2e", 0.842, 0.25, 0.9246], ["Se", "2e", 0.9355, 0.25, 0.739]]}}, "measured": ["Measured at 145 K: a = 10.009 Å, b = 3.480 Å, c = 15.497 Å and β = 108.04° (Hodeau et al., Journal of Physics C Solid State Physics, 1978; COD 1009037). The relaxed volume is 4.1% larger. In the measured cell, the relaxed fractional coordinates put every atom within 0.21 Å of its measured place. One Se atom's 2 nearest Se in the measured crystal lie at a mean of 2.82 Å, and in the relaxed one the same atoms lie at a mean of 2.76 Å. Either the calculation or the measurement may be at fault, since published coordinates are often much less sure than the cell."], "notes_on_the_results": {"notes": ["Relaxed NbSe₃: space group P2_1/m, 24 atoms in the primitive cell, 22.27 Å³ per atom, 6.15 g/cm³", "Neighbours: Nb1 and Nb2 have 8 Se at 2.63 to 2.75 Å. Nb3 has 8 Se at 2.63 to 2.90 Å. Se1 and Se3 have 4 Nb at 2.64 to 2.90 Å. Se2 and Se6 have 3 Nb at 2.64 to 2.74 Å and 1 Se at 2.87 to 2.91 Å. Se4 and Se5 have 2 Nb at 2.63 to 2.66 Å and 2 Se at 2.52 to 2.87 Å. Se7 has 2 Se at 2.39 and 2.91 Å and 2 Nb at 2.66 Å. Se8 and Se9 have 1 Se at 2.39 to 2.52 Å and 2 Nb at 2.63 to 2.65 Å. The shortest Nb–Nb distance is 3.48 Å.", "The strongest bonds, judged by their lengths, form layers, and the shortest contact between those is Se–Se at 3.61 Å.", "DFT ends in this structure both from the starting structure and from a learned potential's guess.", "Formation energy: −0.733 eV per atom, from bcc Nb (space group Im-3m) and trigonal Se (space group P3_121).", "Magnetism: no moments. No lower state came from starting with parallel spins. The first, coarse run had moments, which died in the relaxation.", "Band gap (MS2): none, so it is a metal. The density of states at the Fermi level, averaged over about 0.1 eV, is 0.17 per eV per atom."]}, "run_times": {"this_calculation": ["The learned potential PET-MAD, first guess at the structure, which DFT may not use (24 atoms): 16 s on 4 vCPUs (AMD EPYC).", "VASP, MS2 single point, 2 runs (24 atoms, 12 k-points, spin-polarised, light settings): 11 to 12 min each on 4 vCPUs (AMD EPYC).", "VASP, MS2 single point, 2 runs (24 atoms, 48 k-points, light settings): 4.3 min and 8.4 min (spin-polarised) on 16 vCPUs (AMD EPYC).", "The learned potential PET-OMat, finite-difference Hessian to precondition DFT's relaxation, 6 runs (24 atoms): 10 to 15 s each on 4 vCPUs (AMD EPYC), summing to 74 s.", "VASP, MS2 relaxation, 5 runs (24 atoms): from 13 min (84 k-points, 3 steps) to 44 min (36 k-points, spin-polarised, 8 steps) on 32 vCPUs (AMD EPYC), summing to 2.3 h.", "VASP, MS2 relaxation (24 atoms, 18 k-points, spin-polarised, 5 steps): 17 min on 16 vCPUs (AMD EPYC).", "VASP, MS2 single point with band energies (24 atoms, 84 k-points, bands at 98 k-points): 34 min on 16 vCPUs (AMD EPYC).", "Together these used 93 vCPU-hours."]}}